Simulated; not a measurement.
{"formula": "TlMnPuBr6", "space_group": "P-31c", "property": "electric field gradients and quadrupole couplings", "method": {"name": "r²SCAN+U (U = 1.7 eV on Mn and 1 eV on Pu)", "program": "dft", "known_error": "In our tests on 74 crystals, none a known magnet or with a U, 83 quadrupole couplings lay typically 10% from the measured ones, but small ones can be far off, and in four salts with nearly degenerate d orbitals Fe's Mössbauer splittings were mostly 1.6 to 3 times too large."}, "notes": ["The gradients are for atoms at rest. Vzz is the tensor's principal value of largest size. A coupling is the size of eQVzz/h, for the isotope's tabulated quadrupole moment Q (Stone, IAEA, INDC(NDS)-0833, 2021).", "Spin–orbit coupling is left out, which can move the gradients at and beside Tl and Pu. In our tests it moved some heavy elements' by next to nothing, and Bi's in Bi₂Se₃ by over half.", "We haven't compared a gradient at Tl with measurement, so the known error doesn't cover it.", "The remaining notes are on the crystal's structure and ground state.", "In our tests on five chlorides and bromides, the gap in r²SCAN with a U was up to 1.5 eV too narrow.", "With spin–orbit coupling a gap in r²SCAN+U is usually too narrow, so it needn't be nearer the real one than the gap without.", "r²SCAN+U can choose the wrong magnetic order, or give one to a crystal that really has none."], "caution": "The crystal's structure or ground state is in some doubt; see the notes after the results.", "structure": {"cell": {"a": 7.262, "c": 14.254}, "sites": [["Tl", "2b", 0, 0, 0], ["Mn", "2c", "1/3", "2/3", 0.25], ["Pu", "2d", "2/3", "1/3", 0.25], ["Br", "12i", 0.0186, 0.3771, 0.1384]], "relaxed_in": "r²SCAN+U (U = 1.7 eV on Mn and 1 eV on Pu)", "starting_structure": "a calculated one from the Alexandria database"}, "values": {"sites": {"Tl": {"Vzz_1e21_V_per_m2": -2.06, "asymmetry": 0.32}, "Mn": {"Vzz_1e21_V_per_m2": -0.27, "asymmetry": 0.57, "isotope": "55Mn", "quadrupole_coupling_size_MHz": 2.12, "highest_NQR_line_MHz": 0.602}, "Pu": {"Vzz_1e21_V_per_m2": null}, "Br": {"Vzz_1e21_V_per_m2": -12.3, "asymmetry": 0.32, "isotope": "79Br", "quadrupole_coupling_size_MHz": 91.8, "highest_NQR_line_MHz": 46.7}}}, "ground_state": {"method": "r²SCAN+U", "program": "dft", "energy_above_hull_meV_per_atom": 29, "magnetic_order": "antiferromagnetic"}, "notes_on_the_results": {"notes": ["In 10²¹ V/m², Vzz comes out as +9.74 (asymmetry 0.35) at Pu. That isn't given as a value, since the f shell may be partly filled, and this calculation can't be relied on for which of its orbitals are filled.", "By Löwdin's projections, Br's p orbital along the axis of Vzz holds 1.88 electrons, and the two across it 1.78 each on average. These counts move charge from anions to cations, so they compare only between sites with like neighbours, and to about 0.03 electron. In our tests an imbalance of under 0.2 electron followed the gradient poorly.", "The gradients are those of the magnetic state, whose order, uneven filling of the orbitals or slight distortion can give a site a gradient or an asymmetry that the structure's symmetry forbids. Where it makes a site's atoms differ, the largest is given. Vzz runs from −12.3 to −11.2 at Br. An NQR line leaves out the hyperfine field of that order, which would split it.", "The remaining notes are on the crystal's structure and ground state.", "The ground state's moments on plutonium are the spins alone, without the orbital moments that spin–orbit coupling brings. The real moments on plutonium, and their order, may be quite different, or they may vanish.", "An order of the f orbitals strains the crystal by up to 0.2% and shifts atoms by up to 0.02 Å, which is averaged out in the structure that is given.", "The electrons with a U may settle in several states, and this is the lowest that a search found in this cell."]}, "run_times": {"this_property": ["r²SCAN+U single point with electric field gradients (18 atoms, 60 k-points, spin-polarised): 97 s on 16 vCPUs (Intel Xeon).", "r²SCAN+U single point (18 atoms, 60 k-points, spin-polarised): 1.8 min on 16 vCPUs (Intel Xeon).", "Together these used 54 vCPU-minutes."]}}